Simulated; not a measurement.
{"film": "amorphous Si₂N₂O", "guest": "V", "method": "Plane-wave PAW DFT in our DFT code, at Γ, in fixed periodic cells with one added atom of the guest. Many starts were proposed by a learned potential, and r²SCAN found every structure here, with a cutoff of 330 eV, coarse grids and a held total spin. Energies are single points at those structures, with a free spin and the program's search for lower electronic states, in r²SCAN, r²SCAN+rVV10 and PBEsol at 570 eV, and in HSE06 and DD-PBE0 at 510 eV. (The cutoffs are smooth, and the program's warnings quote their upper ends, 10% higher.) Another method may prefer another site, spin or path than r²SCAN's. DD-PBE0 is PBE0 with 1/ε∞ of exact exchange, here 0.3. A full shell with a wide gap was tested for a magnetic state only in r²SCAN. There is no spin–orbit coupling, and no thermal or zero-point term. A cell's highest filled and lowest empty Kohn–Sham levels are given where they lie at the guest, shifted for its images, which can put them outside the gap.", "cells": "The film is modelled by 6 periodic cells, with no surface, which were chosen from 32 for a low energy, a wide gap and few dangling bonds. First the learned potential PET-MAD-S 1.6 quenched 1 from the melt at a median rate of about 60 K/ps, with springs to keep hot anions from pairing; learned NEP potentials quenched 5 from the melt at a median rate of about 4 K/ps and a chosen density, with springs against gas molecules, and the learned PET-MAD-S 1.6 annealed those. r²SCAN, in an earlier build of our DFT code, then aged each by keeping whichever of over 100 local disturbances lowered it, and r²SCAN+rVV10 relaxed it to zero stress. This record uses 3 of them.", "check_against_measurements": "We found no measured energy of solution or charge level to check these against. Ten ions' bonds in silica, two silicate glasses and As₂Se₃ were a mean of 3.7% from those in X-ray absorption, and mostly too long, which missed our mark of 3%. The measured ions have compensating charges nearby, which these lack, and six are in a glass of another composition.", "known_errors": "Cells scatter by a median 0.14 eV, and in 10 trials another seed's first search moved the stablest energy by a mean of 0.15 eV (each about 6% of a typical one), and at worst by 0.65 eV. In cells four times as large, 9 energies at charge +1 moved by a mean of 0.02 eV (about 1%), 16 at +2 by 0.10 eV (2%), and 10 at higher charges by 0.25 eV (5%), and at worst by 0.53 eV. About a tenth of charged sites have a potential that is centred away from the guest, and can be further off. VASP's r²SCAN, at the same structures, differed from 21 energies of solution by a mean of 0.04 eV (1.5%). A search twice as hard found a site over 0.1 eV lower for 16 of 81 charges, and ended that much higher for 3. Real films have rarer and deeper sites, and other defects, than a few small cells do, and their density may differ.", "film_alone": {"atoms_in_a_cell": {"N": 44, "O": 22, "Si": 44}, "density_g_per_cm3": 2.84, "r²SCAN_permittivity_at_Γ_as_a_median_of_three_cells": {"static": 6.3, "optical": 3.3}, "gap_at_Γ_eV": {"r²SCAN": 3.74, "r²SCAN+rVV10": 3.68, "PBEsol": 3.19, "HSE06": 4.68, "DD-PBE0": 5.89}, "flaws_summed_over_these_cells": {"O with 3 bonds": 1, "Si with 5 bonds": 1, "N with 4 bonds": 1, "N with 2 bonds": 1}}, "definitions": "An energy of solution is that of moving one atom from its own crystal (bcc V, relaxed in each semilocal method on a dense mesh), or from the vacuum, to the lowest site found in a cell. Any electrons go to or from the middle of that method's gap. A real contact sets another Fermi level, and each eV higher adds the charge × 1 eV, so a negative energy needn't mean that the metal dissolves. A charge is the whole cell's, and needn't be the guest's oxidation state. Its images are corrected by Kumagai and Oba's scheme. Charges from 0 to +3 were tried. A learned potential relaxed over 100 starts in a cell, in its voids and its bonds, and at each charge r²SCAN relaxed the lowest few and some others. In cell 3 r²SCAN also started from low sites found there for Ti. In cell 1 r²SCAN also started from low sites found there for Pd. The guest replaces no atom, so a slow reaction with the film could end lower. A charge has values only if r²SCAN leaves no loose electron, hole or spin in the film in at least half of the cells, though the film's own bonds may take up or give a pair of electrons. A level under 0 or over the gap lies in a band. Two of the film's atoms count as bonded up to 0.33 Å over their covalent radii's sum, unless both are Si, Ge, B or P and they share two or more N, O or C neighbours. A bond is listed as broken or made only if their distance also changes by over 0.5 Å, and a metal's contacts with metals, Si or Ge aren't listed.", "stablest_charge_at_mid-gap": {"r²SCAN": "+1", "r²SCAN+rVV10": "+1", "PBEsol": "+1", "HSE06": "+1", "DD-PBE0": "+1"}, "its_mean_energy_of_solution_eV": {"from_its_crystal": {"r²SCAN": 0.33, "r²SCAN+rVV10": 0.21, "PBEsol": 1.07}, "from_the_free_atom": {"r²SCAN": -4.32, "r²SCAN+rVV10": -4.7, "PBEsol": -4.9, "HSE06": -4.04, "DD-PBE0": -4.07}}, "references'_moments_μB": {"the_free_atom": 5.0}, "mean_charge_levels_over_the_valence_edge_eV": {"r²SCAN": {"+3/+2": -0.36, "+2/+1": 0.48, "+1/0": 1.98}, "r²SCAN+rVV10": {"+3/+2": -0.35, "+2/+1": 0.48, "+1/0": 1.98}, "PBEsol": {"+3/+2": -0.35, "+2/+1": 0.29, "+1/0": 1.92}, "HSE06": {"+3/+2": 0.27, "+2/+1": 1.14, "+1/0": 2.52}, "DD-PBE0": {"+3/+2": 0.89, "+2/+1": 1.78, "+1/0": 3.12}}, "methods_agree_on": {"the_stablest_charge": true, "the_sign_from_its_crystal": true, "the_sign_from_the_free_atom": true}, "by_charge": {"0": {"mean_from_its_crystal_eV": {"r²SCAN": 0.44, "r²SCAN+rVV10": 0.34, "PBEsol": 1.4}, "mean_from_the_free_atom_eV": {"r²SCAN": -4.21, "r²SCAN+rVV10": -4.57, "PBEsol": -4.57, "HSE06": -3.86, "DD-PBE0": -3.89}, "r²SCAN_lowest_sites": {"cell 1": {"film's_bonds_changed": {"broken": {"Si–O": 1}}, "guest's_Bader_charge_e": 1.29, "cell's_moment_μB": 3.0, "guest's_Hirshfeld_moment_μB": 2.71, "highest_filled_level": {"over_the_film's_valence_edge_eV": 2.63, "share_on_the_guest": 0.75}}, "cell 2": {"from_its_crystal_eV": -0.05, "film's_bonds_changed": {"broken": {"Si–N": 1, "Si–O": 2}, "made": {"Si–Si": 1}}, "cell's_moment_μB": 3.0, "guest's_Hirshfeld_moment_μB": 2.68, "highest_filled_level": {"over_the_film's_valence_edge_eV": 2.52, "share_on_the_guest": 0.79}, "atoms_within_3.6_Å_of_the_guest_xyz": "O -0.09 -0.93 1.70; O 0.04 0.32 -1.94; N 1.99 -0.46 -0.21; N -2.66 0.62 -0.74; Si 0.61 -0.80 -2.92; Si 2.70 0.26 -1.54; O 0.69 -2.27 -2.18; N -1.09 3.06 0.06; Si 3.04 -1.07 0.95; Si -0.36 -2.27 2.49; Si -2.59 2.30 -0.40; Si -3.45 -0.28 0.57; N 2.49 2.06 -1.46; N -2.81 -0.81 2.07"}, "cell 3": {"from_its_crystal_eV": -0.36, "film's_bonds_changed": {"broken": {"Si–N": 6, "Si–O": 2}, "made": {"Si–N": 5, "Si–O": 1, "Si–Si": 1}}, "cell's_moment_μB": 3.0, "guest's_Hirshfeld_moment_μB": 2.46, "highest_filled_level": {"over_the_film's_valence_edge_eV": 1.92, "share_on_the_guest": 0.75}}}}, "+1": {"mean_from_its_crystal_eV": {"r²SCAN": 0.33, "r²SCAN+rVV10": 0.21, "PBEsol": 1.07}, "mean_from_the_free_atom_eV": {"r²SCAN": -4.32, "r²SCAN+rVV10": -4.7, "PBEsol": -4.9, "HSE06": -4.04, "DD-PBE0": -4.07}, "r²SCAN_lowest_sites": {"cell 1": {"charge_correction_in_that_eV": 0.32, "film's_bonds_changed": {"broken": {"Si–O": 1}}, "neighbours_Å": "O 1.86, N 2.10, O 2.22, N 2.59", "guest's_Bader_charge_e": 1.51, "cell's_moment_μB": 2.0, "guest's_Hirshfeld_moment_μB": 2.29, "highest_filled_level": {"over_the_film's_valence_edge_eV": 0.46, "share_on_the_guest": 0.15}, "lowest_empty_level": {"over_the_film's_valence_edge_eV": 2.21, "share_on_the_guest": 0.65}}, "cell 2": {"from_its_crystal_eV": -0.13, "charge_correction_in_that_eV": 0.3, "film's_bonds_changed": {"broken": {"Si–N": 1, "Si–O": 2}, "made": {"Si–Si": 1}}, "neighbours_Å": "O 1.81, O 1.85, N 1.95", "cell's_moment_μB": 2.0, "guest's_Hirshfeld_moment_μB": 1.91, "highest_filled_level": {"over_the_film's_valence_edge_eV": 0.22, "share_on_the_guest": 0.68}, "lowest_empty_level": {"over_the_film's_valence_edge_eV": 1.51, "share_on_the_guest": 0.76}}, "cell 3": {"from_its_crystal_eV": -0.37, "charge_correction_in_that_eV": 0.24, "film's_bonds_changed": {"broken": {"Si–N": 6, "Si–O": 2}, "made": {"Si–N": 5, "Si–O": 1, "Si–Si": 1}}, "neighbours_Å": "O 1.81, N 1.89, O 2.01, N 2.13, N 2.39", "cell's_moment_μB": 2.0, "guest's_Hirshfeld_moment_μB": 1.72, "highest_filled_level": {"over_the_film's_valence_edge_eV": -0.29, "share_on_the_guest": 0.64}, "lowest_empty_level": {"over_the_film's_valence_edge_eV": 1.45, "share_on_the_guest": 0.74}}}}, "+3": {"mean_from_its_crystal_eV": {"r²SCAN": 3.94, "r²SCAN+rVV10": 3.76, "PBEsol": 4.31}, "mean_from_the_free_atom_eV": {"r²SCAN": -0.71, "r²SCAN+rVV10": -1.15, "PBEsol": -1.66, "HSE06": -0.77, "DD-PBE0": -0.86}, "r²SCAN_lowest_sites": {"cell 1": {"charge_correction_in_that_eV": 2.27, "film's_bonds_changed": {"broken": {"Si–N": 2, "Si–O": 1}, "made": {"Si–N": 1, "Si–O": 1}}, "neighbours_Å": "O 1.88, O 1.94, N 2.02, N 2.20, O 2.44", "guest's_Bader_charge_e": 1.89, "cell's_moment_μB": 2.0, "guest's_Hirshfeld_moment_μB": 1.86, "highest_filled_level": {"over_the_film's_valence_edge_eV": -1.19, "share_on_the_guest": 0.76}, "lowest_empty_level": {"over_the_film's_valence_edge_eV": 0.18, "share_on_the_guest": 0.74}}, "cell 2": {"from_its_crystal_eV": 3.35, "charge_correction_in_that_eV": 2.48, "film's_bonds_changed": {"broken": {"Si–O": 1}}, "neighbours_Å": "O 1.80, N 2.09, N 2.10, O 2.16, O 2.38", "guest's_Bader_charge_e": 1.89, "cell's_moment_μB": 2.0, "guest's_Hirshfeld_moment_μB": 1.87, "lowest_empty_level": {"over_the_film's_valence_edge_eV": -0.61, "share_on_the_guest": 0.74}}, "cell 3": {"from_its_crystal_eV": 4.5, "charge_correction_in_that_eV": 2.61, "film's_bonds_changed": "none", "neighbours_Å": "N 1.90, O 2.02, O 2.07, N 2.13, N 2.14", "guest's_Bader_charge_e": 1.75, "cell's_moment_μB": 2.0, "guest's_Hirshfeld_moment_μB": 1.8, "highest_filled_level": {"over_the_film's_valence_edge_eV": -2.32, "share_on_the_guest": 0.7}, "lowest_empty_level": {"over_the_film's_valence_edge_eV": -0.4, "share_on_the_guest": 0.71}}}}}, "doubts": ["Some of these results are doubtful; see the notes after them."], "notes_on_the_results": {"doubts": ["At charge 0 in cell 2, the guest binds to or undoes a flaw of the cell's own (Si with 5 bonds), which may hold some of the charge, and may be rarer in a real film.", "At charge 0 in cell 3, the guest binds to or undoes a flaw of the cell's own (N with 2 bonds, N with 4 bonds), which may hold some of the charge, and may be rarer in a real film.", "At charge +1 in cell 2, the guest binds to or undoes a flaw of the cell's own (Si with 5 bonds), which may hold some of the charge, and may be rarer in a real film.", "At charge +1 in cell 3, the guest binds to or undoes a flaw of the cell's own (N with 2 bonds, N with 4 bonds), which may hold some of the charge, and may be rarer in a real film.", "At charge +2 in cell 2, the guest binds to or undoes a flaw of the cell's own (Si with 5 bonds), which may hold some of the charge, and may be rarer in a real film.", "At charge +2 in cell 3, the guest binds to or undoes a flaw of the cell's own (N with 2 bonds, N with 4 bonds), which may hold some of the charge, and may be rarer in a real film.", "At charge +2, the cells' sites rank quite differently in PBEsol and DD-PBE0 than in r²SCAN, so the mean there is probably too high, and its levels unsure.", "At charge +3 in cell 2, the guest binds to or undoes a flaw of the cell's own (Si with 5 bonds), which may hold some of the charge, and may be rarer in a real film.", "At charge +3 in cell 3, the guest binds to or undoes a flaw of the cell's own (N with 2 bonds), which may hold some of the charge, and may be rarer in a real film."]}, "run_times": ["the guest's starting places, by geometry alone, 3 runs: 9 to 11 s each on 4 vCPUs (AMD EPYC 9755).", "relaxations with a learned potential, and not DFT, 24 runs (111 atoms): 5 to 23 s each on one shared H100.", "relaxations at each charge, in r²SCAN at the searches' cutoff, in our DFT code, 3 runs (111 atoms): 213 to 246 s each on one H100.", "relaxations at each charge, in r²SCAN at the searches' cutoff, in our DFT code, 8 runs (111 atoms): 111 to 705 s each on 4 vCPUs (AMD EPYC 9755).", "single points in r²SCAN, then r²SCAN+rVV10, then PBEsol, with the search for lower states, in our DFT code, 15 runs (110 to 111 atoms): 54 to 371 s each on 8 vCPUs (AMD EPYC, AMD EPYC 9755).", "single points in HSE06, then DD-PBE0, with the search for lower states, in our DFT code, 3 runs (110 atoms): 12 to 15 s each on one H200.", "relaxations of the film with the guest taken out, in r²SCAN at the searches' cutoff, in our DFT code, 6 runs (110 atoms): 127 to 336 s each on 4 vCPUs (AMD EPYC 9755).", "single points in r²SCAN, with the search for lower states, in our DFT code, 5 runs (110 atoms): 66 to 144 s each on 8 vCPUs (AMD EPYC 9755).", "single points in HSE06, then DD-PBE0, with the search for lower states, in our DFT code, 12 runs (111 atoms): 28 to 70 s each on one H100.", "the free atom in r²SCAN, in our DFT code (1 atoms): 92 s on 8 vCPUs (AMD EPYC).", "the free atom in r²SCAN+rVV10, in our DFT code (1 atoms): 97 s on 8 vCPUs (AMD EPYC).", "the free atom in PBEsol, in our DFT code (1 atoms): 85 s on 8 vCPUs (AMD EPYC).", "the free atom in HSE06, in our DFT code (1 atoms): 114 s on 8 vCPUs (AMD EPYC).", "the free atom in DD-PBE0, in our DFT code (1 atoms): 273 s on 8 vCPUs (Intel Xeon 6975P-C).", "the guest's own crystal, relaxed in r²SCAN, in our DFT code (1 atoms): 15 s on 8 vCPUs (AMD EPYC).", "the guest's own crystal, relaxed in r²SCAN+rVV10, in our DFT code (1 atoms): 14 s on 8 vCPUs (AMD EPYC).", "the guest's own crystal, relaxed in PBEsol, in our DFT code (1 atoms): 9 s on 8 vCPUs (AMD EPYC)."]}